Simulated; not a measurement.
{"formula": "Fe2O3", "space_group": "R-3c", "property": "core-level binding energy in X-ray photoemission", "of": {"line": "Fe 2p3/2"}, "method": {"name": "r²SCAN+U (U = 2.5 eV on Fe) without the valence electrons' spin–orbit coupling, with a core electron taken out of one atom in a supercell of 80 atoms, and the valence electrons relaxed (ΔSCF)", "program": "dft", "known_error": "We have set no line with a U against a measurement. Without one, r²SCAN's own energies in crystals with a gap were usually too high, by up to 1.3 eV for a 1s line and 3.8 for others."}, "notes": ["Counted from the valence band's top, an energy tells as much of that top as of the atom's charge, and a spectrum that is counted from the Fermi level would lie higher.", "Whether the hole leaves its atom in the same spin state wasn't checked.", "The energies are the calculation's own, with no measured line to set their scale. In the supercell, the DFT code's search for a lower state of the electrons was off. Satellites, vibrations and surfaces are left out.", "The remaining notes are on the crystal's structure and ground state.", "In our tests on oxides, the gap in r²SCAN with a U missed measured ones by 0.5 eV on average, and was about as often too wide as too narrow.", "r²SCAN+U can choose the wrong magnetic order, or give one to a crystal that really has none."], "caution": "Some of these results are doubtful; see the notes after them.", "values": {"binding_energy_from_the_valence_band_top_eV": 711.38, "counted_from": "the valence band's top"}, "structure": {"cell": {"a": 5.048, "c": 13.785}, "sites": [["Fe", "12c", 0, 0, 0.145], ["O", "18e", 0.3055, 0, 0.25]], "relaxed_in": "r²SCAN+U (U = 2.5 eV on Fe)", "starting_structure": "a measured one from the Crystallography Open Database"}, "ground_state": {"method": "r²SCAN+U", "program": "dft", "energy_above_hull_meV_per_atom": 0, "magnetic_order": "antiferromagnetic"}, "notes_on_the_results": {"notes": ["The same calculation in plain r²SCAN gives 710.74 eV.", "The spins were started in the crystal's antiferromagnetic order. The calculated moment on Fe, if it is real, would split the line into a multiplet. The hole's spin is lined up with it in the cheaper way, and only that one energy is given.", "The hole leaves the supercell charged. The DFT code adds 0.25 eV for its periodic images, with the electrons' permittivity of 8.1 to 9.3 that it gives in PBEsol+U.", "The energies include +0.11 eV, by which a finer search of the k-points moves their zero in the ground state's own functional."]}, "run_times": {"this_property": ["r²SCAN+U single point (10 atoms, 72 k-points, spin-polarised): 7 s on 4 vCPUs (AMD EPYC).", "PBEsol+U DFPT permittivity and Born charges with their ground state (10 atoms, 6×6×6 k-mesh, 6×6×6 k-mesh for the field's response in a reduced basis, spin-polarised): 2.4 min on 16 vCPUs (AMD EPYC).", "pydefect, image-charge correction: 3 s on 4 vCPUs (AMD EPYC).", "r²SCAN+U ΔSCF core-level binding energy from a ground state and a core-hole run (80 atoms, 9 k-points, spin-polarised): 4.2 min on 16 vCPUs (AMD EPYC).", "r²SCAN single point (10 atoms, 72 k-points, spin-polarised): 7 s on 4 vCPUs (AMD EPYC).", "r²SCAN ΔSCF core-level binding energy from a ground state and a core-hole run (80 atoms, 9 k-points, spin-polarised): 2.5 min on 16 vCPUs (AMD EPYC).", "Together these used 2.5 vCPU-hours."]}}